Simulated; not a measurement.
{"formula": "Sc2FeZn6", "space_group": "C2/m", "property": "orbital make-up of the electronic states", "method": {"name": "r²SCAN, with Löwdin's projections of the states", "program": "our DFT code", "known_error": "In our tests on 61 crystals, our DFT code and VASP agreed within 0.05 eV on a centre and 1 point on a share nine times in ten, but another choice of orbitals often changes a share by 10 to 60% of itself, and typically moves a centre by 0.1 eV, or by 0.3 for an early metal's d and 0.7 for a metal's p."}, "notes": ["Our DFT code projects the states on free atoms' orbitals, made orthogonal by Löwdin's method, and our own script averages over energy, so counts and shares are approximate.", "A shell's centre is the mean energy of the middle 80% of its filled states, over all its element's atoms, and its marks are the means around their 10% and 90% points. Its count includes its share of the bonds, so a formally empty shell has one too.", "In our tests against measurement (in arXiv:1505.05245 and arXiv:2007.11150), r²SCAN put the d states of Zn and Cd 1.6 to 3.2 eV too high.", "Energies are from the Fermi level, and states are counted down to −12 eV, or −17 for Sc 3d and Zn 3d. A shell may have gaps between its marks, so its centre is a mean and needn't be a level. Weight in a distant band can pull a mark far out, and the centre too.", "Densities of states are of both spins, and are converged to about 5%, except beside narrow peaks and in dips. Those at the Fermi level are averaged over about 0.1 eV, so beside a steep edge they take in its tail.", "The rest of the states lies in shells that aren't named, such as most elements' outer s, or in no orbital, as between the atoms. Most metals' empty p shells aren't projected on, so their neighbours' counts and shares take in part of that weight.", "The d shell of Sc is wide enough to take in part of the neighbours' states, so its weight in the filled states and at the Fermi level can be too high.", "The remaining notes are on the crystal's structure and ground state.", "r²SCAN puts the magnetic metals Cr, Fe and Co too low in energy beside many of their compounds, so one that has been made can seem unstable, most of all where that element is among its competing phases.", "r²SCAN can give a metal moments that are too large, or that the real one lacks, and can choose the wrong order."], "caution": "The crystal's structure or ground state is in some doubt; see the notes after the results.", "values": {"filled_shells": {"Sc 3d": {"electrons_per_atom": 2.2, "centre_eV": -1.62, "lower_mark_eV": -5.4, "upper_mark_eV": -0.2}, "Fe 3d": {"electrons_per_atom": 6.9, "centre_eV": -2.52, "lower_mark_eV": -3.9, "upper_mark_eV": -0.6}, "Zn 3d": {"electrons_per_atom": 10.0, "centre_eV": -7.54, "lower_mark_eV": -8.1, "upper_mark_eV": -7.0}}, "states_at_the_fermi_level_per_eV_per_atom": 0.47, "mean_states_per_eV_per_atom_in_ranges_from_the_fermi_level": {"−1.5 to 0 eV": 0.56, "−0.3 to 0 eV": 0.48, "0 to 0.3 eV": 0.52, "0 to 1.5 eV": 0.6}, "shares_at_the_fermi_level_percent": {"Sc 3d": 44, "Fe 3d": 19, "Zn 3d": 1, "the rest": 35}, "states_at_the_fermi_level_per_eV_per_atom_of_its_element": {"Sc 3d": 0.94, "Fe 3d": 0.81, "Zn 3d": 0.01}}, "structure": {"cell": {"a": 9.081, "b": 5.593, "c": 5.639, "beta": 94.39}, "sites": [["Sc", "4i", 0.3322, 0, 0.135], ["Fe", "2a", 0, 0, 0], ["Zn", "4i", 0.1624, 0, 0.6791], ["Zn", "8j", 0.0957, 0.2705, 0.3318]], "relaxed_in": "r²SCAN", "starting_structure": "a calculated one from the Alexandria database"}, "ground_state": {"method": "r²SCAN", "program": "our DFT code", "energy_above_hull_meV_per_atom": 102, "magnetic_order": "antiferromagnetic"}, "notes_on_the_results": {"notes": ["Within 1.5 eV of the Fermi level the density of states, per eV and atom and averaged over about 0.1 eV, is highest (0.71) at +0.90 eV. Within 1.5 eV of the Fermi level it is lowest (0.45) at the lower end of that range.", "The remaining notes are on the crystal's structure and ground state.", "The crystal's relaxation began in space group P-3m1 with 9 atoms in the primitive cell, and didn't keep that symmetry.", "Against the structure on which the magnetic orders were first compared, the lowest one's relaxation strains the crystal by up to 5.9% and shifts atoms by up to 0.12 Å."]}, "run_times": {"this_property": ["Our DFT code, r²SCAN single point with density of states (18 atoms, 8×8×8 k-mesh, 14×14×14 k-mesh for the density of states, spin-polarised): 3.0 min on 16 vCPUs (AMD EPYC)."]}}